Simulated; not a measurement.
{"material": "amorphous La₂Si₂O₇ on InP", "family": "amorphous insulators on silicon, germanium and other cubic channels", "design": {"channel": "InP", "host": "La", "guest": "Si", "share": 0.5, "nitrogen": 0}, "what": "one periodic stack of amorphous La₂Si₂O₇ and InP(001), with two interfaces", "formula": "In48La26O103P40Si26", "method": "A stack is periodic, with two abrupt interfaces on InP(001), and has no native oxide, interlayer, hydrogen or fixed charge. Both of the channel's faces end in In. The insulator has just enough extra anions to take the electrons of the faces' cut bonds. The insulator was melted and quenched between the faces by the learned potential PET-MAD, with every mass set to 25 u, under restraints that keep the channel whole, its back bonds free of anions, the anions apart and the film unpolarised. Then r²SCAN relaxed it for up to about eight steps at one k-point, with the channel's inner planes held, and lined up the two sides by the potentials at their atoms. The insulator's edges are medians over 6 cells of the glass alone, which PET-MAD quenched and r²SCAN relaxed. They are from PBE0 with 1/ε∞ of exact exchange, in one snapshot of PET-MAD's zero-point and 300 K vibrations. The channel's edges are HSE06's at r²SCAN's lattice, with the valence edge raised as spin–orbit coupling raises r²SCAN's. The code is our DFT code, but for the channel's lattice and spin–orbit shift and the glass's ε∞, which are VASP's.", "check_against_measurements": {"summary": "This method failed its check, against internal photoemission from one group on 12 channels and photoemission from seven groups on silicon. Between channels, a change in the insulator's conduction edge over the channel's valence edge was 0.68 eV off (root mean square), where 0.5 was allowed and predicting no change gives 0.70. A change of insulator was 0.69 eV off for electrons, against 0.64, and 0.87 for holes, against 0.92. Without silica, both were about twice as far off as predicting no change. Against internal photoemission, the conduction edges of insulators other than silica lay 0.5 eV too low on silicon, on average, and 0.5 eV too high on germanium. Barriers for holes were 0.7 eV too high on average, and Al₂O₃'s and HfO₂'s on silicon 0.9 to 2.3 eV too high. Nine of the alloy channels weren't compared, SiGe among them. The channel's gap, which the barrier for electrons subtracts, is unchecked, as are the density, the permittivity and the bonds.", "properties": {}}, "caveats": ["The potential feels no long-range field, and it sets where the ions near the interface end up, and so the interface's dipole. Melting eight pairs again in r²SCAN moved their mean barriers by up to 0.7 eV, and the standard errors leave that out.", "A stack has a gap if r²SCAN gives it over 0.3 eV at its one k-point. The others are averaged in, and the mean is unsound if they are the majority.", "By our own rule, a cell is partly crystallised if its cations' strongest Bragg peak is over half a perfect crystal's. Glassy ones have 0.15 to 0.4 of it, and some lie between.", "The hybrid's gaps of these glasses can miss those of real films by about 2 eV either way. Silica's is 9.9 eV against a measured 8.9 (Afanas'ev and Stesmans, 2000)."], "this_stack": {"electron_barrier_ev": 3.276, "hole_barrier_ev": 2.148, "r2scan_gap_at_one_k_point_ev": 1.608}, "mean_of_all_stacks": {"electron_barrier_ev": 3.296, "hole_barrier_ev": 2.125, "percent_with_a_gap": 100.0}, "partly_crystallised": false, "strongest_bragg_peak_of_the_cations": 0.134, "mean_atom_of_the_channel_faces": {"bonds_to_insulator_anions": 2.312, "bonds_to_insulator_cations": 0.125, "bonds_along_the_face": 0.0, "share_with_under_four_bonds": 0.062}, "largest_force_left_ev_angstrom": 0.275, "quench_ps": 13.8, "structure_from_learned_potential": {"lattice_angstrom": [[11.81, 0.0, 0.0], [0.0, 11.81, 0.0], [0.0, 0.0, 33.579]], "sites_fractional": [["In", 0.0103, 0.0182, 0.4254], ["In", 0.2441, 0.2303, 0.4435], ["In", 0.0312, 0.5288, 0.4354], ["In", 0.2635, 0.7527, 0.43], ["In", 0.4751, 0.9673, 0.4464], ["In", 0.7566, 0.2618, 0.454], ["In", 0.5049, 0.4914, 0.4398], ["In", 0.7396, 0.7184, 0.4408], ["P", 0.139, 0.3756, 0.3987], ["P", 0.3829, 0.1199, 0.4], ["P", 0.133, 0.8786, 0.3903], ["P", 0.3879, 0.6194, 0.3936], ["P", 0.6316, 0.3649, 0.3982], ["P", 0.8675, 0.1443, 0.3948], ["P", 0.6295, 0.874, 0.4031], ["P", 0.8792, 0.6237, 0.3944], ["In", 0.0033, 0.2564, 0.3523], ["In", 0.2576, 0.0078, 0.3499], ["In", 0.0009, 0.7519, 0.3502], ["In", 0.2542, 0.5011, 0.3511], ["In", 0.5038, 0.2499, 0.3529], ["In", 0.7524, 0.0057, 0.3536], ["In", 0.507, 0.7547, 0.352], ["In", 0.7477, 0.4943, 0.3523], ["P", 0.125, 0.125, 0.3077], ["P", 0.375, 0.375, 0.3077], ["P", 0.125, 0.625, 0.3077], ["P", 0.375, 0.875, 0.3077], ["P", 0.625, 0.125, 0.3077], ["P", 0.875, 0.375, 0.3077], ["P", 0.625, 0.625, 0.3077], ["P", 0.875, 0.875, 0.3077], ["In", 0.0, 0.0, 0.2638], ["In", 0.25, 0.25, 0.2638], ["In", 0.0, 0.5, 0.2638], ["In", 0.25, 0.75, 0.2638], ["In", 0.5, 0.0, 0.2638], ["In", 0.75, 0.25, 0.2638], ["In", 0.5, 0.5, 0.2638], ["In", 0.75, 0.75, 0.2638], ["P", 0.125, 0.375, 0.2198], ["P", 0.375, 0.125, 0.2198], ["P", 0.125, 0.875, 0.2198], ["P", 0.375, 0.625, 0.2198], ["P", 0.625, 0.375, 0.2198], ["P", 0.875, 0.125, 0.2198], ["P", 0.625, 0.875, 0.2198], ["P", 0.875, 0.625, 0.2198], ["In", 0.0, 0.25, 0.1759], ["In", 0.25, 0.0, 0.1759], ["In", 0.0, 0.75, 0.1759], ["In", 0.25, 0.5, 0.1759], ["In", 0.5, 0.25, 0.1759], ["In", 0.75, 0.0, 0.1759], ["In", 0.5, 0.75, 0.1759], ["In", 0.75, 0.5, 0.1759], ["P", 0.125, 0.125, 0.1319], ["P", 0.375, 0.375, 0.1319], ["P", 0.125, 0.625, 0.1319], ["P", 0.375, 0.875, 0.1319], ["P", 0.625, 0.125, 0.1319], ["P", 0.875, 0.375, 0.1319], ["P", 0.625, 0.625, 0.1319], ["P", 0.875, 0.875, 0.1319], ["In", 0.9977, 0.9958, 0.0879], ["In", 0.2523, 0.2477, 0.0896], ["In", 0.0024, 0.5026, 0.0866], ["In", 0.2548, 0.7405, 0.0879], ["In", 0.506, 0.9968, 0.0898], ["In", 0.7588, 0.2417, 0.0892], ["In", 0.5028, 0.4998, 0.0893], ["In", 0.7538, 0.7506, 0.086], ["P", 0.1368, 0.377, 0.0442], ["P", 0.3749, 0.1181, 0.0481], ["P", 0.1131, 0.8519, 0.0445], ["P", 0.3833, 0.6192, 0.0414], ["P", 0.634, 0.3742, 0.0489], ["P", 0.8814, 0.122, 0.0439], ["P", 0.6478, 0.8979, 0.045], ["P", 0.8808, 0.6205, 0.0358], ["In", 0.0165, 0.2452, 0.0019], ["In", 0.2357, 0.9914, 0.0107], ["In", 0.0185, 0.7318, 0.9892], ["In", 0.2935, 0.4494, 0.0006], ["In", 0.5148, 0.2372, 0.0105], ["In", 0.754, 0.0435, 0.9879], ["In", 0.5032, 0.7796, 0.0131], ["In", 0.774, 0.459, 0.0008], ["O", 0.3017, 0.1268, 0.6967], ["O", 0.9662, 0.8344, 0.8761], ["O", 0.2777, 0.2418, 0.5053], ["O", 0.9711, 0.8948, 0.6902], ["La", 0.8766, 0.2793, 0.9141], ["Si", 0.0412, 0.2131, 0.8347], ["O", 0.7109, 0.9283, 0.7925], ["O", 0.8942, 0.3647, 0.4707], ["O", 0.7755, 0.2653, 0.73], ["O", 0.8898, 0.6868, 0.6446], ["O", 0.7047, 0.4826, 0.9419], ["O", 0.4342, 0.3603, 0.9749], ["La", 0.3362, 0.6916, 0.8414], ["O", 0.2132, 0.9229, 0.9476], ["O", 0.4775, 0.8365, 0.838], ["O", 0.6493, 0.732, 0.5418], ["O", 0.8673, 0.4394, 0.546], ["O", 0.3968, 0.6417, 0.7123], ["Si", 0.9496, 0.7305, 0.6042], ["O", 0.7438, 0.0976, 0.4792], ["O", 0.4149, 0.8683, 0.6556], ["La", 0.829, 0.9777, 0.8884], ["O", 0.0541, 0.3282, 0.5312], ["O", 0.9164, 0.4899, 0.913], ["Si", 0.715, 0.6006, 0.7419], ["O", 0.4168, 0.0157, 0.5041], ["La", 0.7764, 0.0538, 0.5889], ["O", 0.2733, 0.7938, 0.7894], ["O", 0.6339, 0.5942, 0.4634], ["O", 0.5397, 0.887, 0.7445], ["La", 0.1593, 0.1187, 0.9211], ["Si", 0.1452, 0.1255, 0.6178], ["O", 0.1838, 0.8121, 0.8676], ["O", 0.3641, 0.4632, 0.7491], ["Si", 0.6764, 0.8699, 0.7504], ["O", 0.2041, 0.0427, 0.5856], ["Si", 0.652, 0.26, 0.6165], ["Si", 0.9744, 0.0245, 0.6743], ["O", 0.5691, 0.5488, 0.5753], ["O", 0.637, 0.913, 0.613], ["O", 0.2413, 0.2153, 0.6311], ["O", 0.071, 0.7067, 0.9334], ["Si", 0.8369, 0.0139, 0.4985], ["O", 0.9229, 0.9382, 0.4718], ["La", 0.9661, 0.3726, 0.6033], ["O", 0.2, 0.9038, 0.5141], ["Si", 0.6963, 0.2454, 0.8454], ["La", 0.6024, 0.4942, 0.8306], ["O", 0.802, 0.573, 0.7058], ["O", 0.471, 0.6162, 0.7907], ["O", 0.4002, 0.151, 0.8433], ["La", 0.9215, 0.5027, 0.8245], ["La", 0.0638, 0.7393, 0.5142], ["O", 0.4193, 0.838, 0.9116], ["Si", 0.4942, 0.4583, 0.6006], ["O", 0.0761, 0.6211, 0.8627], ["O", 0.0359, 0.34, 0.8542], ["O", 0.5922, 0.7051, 0.965], ["O", 0.1723, 0.3275, 0.6931], ["Si", 0.77, 0.7849, 0.5334], ["La", 0.2279, 0.8675, 0.6242], ["O", 0.0129, 0.6161, 0.5855], ["O", 0.5834, 0.3119, 0.8628], ["O", 0.7492, 0.5685, 0.8693], ["La", 0.576, 0.9887, 0.6715], ["La", 0.2573, 0.4301, 0.529], ["O", 0.7296, 0.1637, 0.8834], ["O", 0.6088, 0.1916, 0.5772], ["O", 0.1028, 0.0399, 0.6533], ["O", 0.2753, 0.2785, 0.8929], ["O", 0.4236, 0.3763, 0.5698], ["O", 0.1327, 0.67, 0.4572], ["Si", 0.0523, 0.8125, 0.7159], ["O", 0.8317, 0.7187, 0.4966], ["O", 0.5743, 0.9927, 0.8799], ["O", 0.1777, 0.8183, 0.6955], ["O", 0.3299, 0.0172, 0.7658], ["O", 0.6142, 0.1443, 0.9706], ["O", 0.8762, 0.0348, 0.6419], ["La", 0.6894, 0.5153, 0.5232], ["O", 0.8001, 0.6819, 0.9352], ["Si", 0.1527, 0.5953, 0.5918], ["Si", 0.2985, 0.2418, 0.8472], ["O", 0.1663, 0.4603, 0.5987], ["O", 0.328, 0.2431, 0.7601], ["Si", 0.3386, 0.8992, 0.515], ["La", 0.4898, 0.2395, 0.5222], ["O", 0.4648, 0.5665, 0.8757], ["La", 0.354, 0.8303, 0.7269], ["La", 0.2763, 0.5097, 0.6729], ["La", 0.9851, 0.3281, 0.7244], ["O", 0.5868, 0.3795, 0.6259], ["O", 0.0246, 0.5238, 0.4977], ["O", 0.3868, 0.3324, 0.6772], ["O", 0.3956, 0.8981, 0.9865], ["La", 0.5253, 0.0221, 0.805], ["O", 0.6349, 0.7848, 0.8944], ["O", 0.0437, 0.8264, 0.601], ["O", 0.7884, 0.2745, 0.6122], ["O", 0.7605, 0.9211, 0.5254], ["O", 0.0004, 0.452, 0.7694], ["O", 0.7518, 0.5475, 0.7836], ["O", 0.909, 0.0776, 0.5333], ["La", 0.6005, 0.3063, 0.7124], ["O", 0.6758, 0.1615, 0.8079], ["O", 0.5231, 0.3514, 0.7799], ["O", 0.4091, 0.4275, 0.4852], ["O", 0.991, 0.1244, 0.8686], ["O", 0.3737, 0.8296, 0.4721], ["O", 0.986, 0.1917, 0.7916], ["O", 0.8732, 0.0809, 0.9416], ["O", 0.2038, 0.6315, 0.5487], ["La", 0.5162, 0.1703, 0.9085], ["La", 0.4868, 0.5332, 0.9382], ["O", 0.6265, 0.1788, 0.6553], ["La", 0.5235, 0.7612, 0.5948], ["O", 0.0026, 0.682, 0.7116], ["O", 0.7921, 0.3419, 0.8406], ["O", 0.9656, 0.1152, 0.7098], ["La", 0.8241, 0.0964, 0.76], ["O", 0.4194, 0.5375, 0.6294], ["O", 0.0669, 0.2924, 0.9398], ["O", 0.7026, 0.7364, 0.7447], ["Si", 0.0693, 0.7467, 0.8855], ["Si", 0.3877, 0.3539, 0.7787], ["O", 0.5896, 0.5384, 0.73], ["O", 0.2825, 0.5238, 0.9451], ["O", 0.8656, 0.3241, 0.9818], ["O", 0.7308, 0.9516, 0.7164], ["O", 0.7398, 0.89, 0.9511], ["O", 0.8537, 0.7664, 0.5716], ["O", 0.2054, 0.6625, 0.629], ["O", 0.9746, 0.4858, 0.6689], ["O", 0.381, 0.8433, 0.557], ["Si", 0.4584, 0.5692, 0.7463], ["Si", 0.5278, 0.8642, 0.8812], ["O", 0.6423, 0.3338, 0.497], ["O", 0.3682, 0.0549, 0.9278], ["O", 0.3245, 0.3612, 0.8221], ["La", 0.1099, 0.1183, 0.5273], ["La", 0.158, 0.9291, 0.809], ["Si", 0.6913, 0.7671, 0.939], ["Si", 0.277, 0.252, 0.676], ["Si", 0.9575, 0.4078, 0.5108], ["La", 0.1311, 0.4548, 0.907], ["O", 0.1147, 0.1203, 0.4587], ["O", 0.1798, 0.1746, 0.8327], ["O", 0.5033, 0.1257, 0.7331], ["O", 0.0509, 0.8585, 0.7614], ["Si", 0.3664, 0.1255, 0.7393], ["O", 0.0409, 0.192, 0.598], ["Si", 0.9208, 0.6052, 0.683], ["Si", 0.3492, 0.9244, 0.9414], ["Si", 0.7959, 0.5551, 0.9138], ["O", 0.137, 0.1201, 0.9873]]}, "structure_after_r2scan": {"lattice_angstrom": [[11.81, 0.0, 0.0], [0.0, 11.81, 0.0], [0.0, 0.0, 33.579]], "sites_fractional": [["In", 0.0101, 0.0256, 0.4273], ["In", 0.2475, 0.2515, 0.4461], ["In", 0.0229, 0.5326, 0.4329], ["In", 0.2576, 0.7461, 0.4294], ["In", 0.465, 0.9704, 0.4455], ["In", 0.7304, 0.2609, 0.4524], ["In", 0.4992, 0.4622, 0.4409], ["In", 0.7178, 0.7132, 0.438], ["P", 0.1302, 0.3779, 0.3975], ["P", 0.3756, 0.1249, 0.4008], ["P", 0.1269, 0.8787, 0.392], ["P", 0.3871, 0.6126, 0.3953], ["P", 0.6279, 0.3601, 0.3937], ["P", 0.861, 0.1419, 0.3954], ["P", 0.6184, 0.875, 0.4019], ["P", 0.8697, 0.6282, 0.3934], ["In", 0.9989, 0.2528, 0.353], ["In", 0.2542, 0.0062, 0.3512], ["In", 0.9991, 0.752, 0.3503], ["In", 0.2521, 0.5004, 0.3517], ["In", 0.497, 0.2434, 0.3518], ["In", 0.7504, 0.0026, 0.3539], ["In", 0.5006, 0.7497, 0.3525], ["In", 0.7474, 0.4944, 0.3515], ["P", 0.125, 0.125, 0.3077], ["P", 0.375, 0.375, 0.3077], ["P", 0.125, 0.625, 0.3077], ["P", 0.375, 0.875, 0.3077], ["P", 0.625, 0.125, 0.3077], ["P", 0.875, 0.375, 0.3077], ["P", 0.625, 0.625, 0.3077], ["P", 0.875, 0.875, 0.3077], ["In", 0.0, 0.0, 0.2638], ["In", 0.25, 0.25, 0.2638], ["In", 0.0, 0.5, 0.2638], ["In", 0.25, 0.75, 0.2638], ["In", 0.5, 0.0, 0.2638], ["In", 0.75, 0.25, 0.2638], ["In", 0.5, 0.5, 0.2638], ["In", 0.75, 0.75, 0.2638], ["P", 0.125, 0.375, 0.2198], ["P", 0.375, 0.125, 0.2198], ["P", 0.125, 0.875, 0.2198], ["P", 0.375, 0.625, 0.2198], ["P", 0.625, 0.375, 0.2198], ["P", 0.875, 0.125, 0.2198], ["P", 0.625, 0.875, 0.2198], ["P", 0.875, 0.625, 0.2198], ["In", 0.0, 0.25, 0.1759], ["In", 0.25, 0.0, 0.1759], ["In", 0.0, 0.75, 0.1759], ["In", 0.25, 0.5, 0.1759], ["In", 0.5, 0.25, 0.1759], ["In", 0.75, 0.0, 0.1759], ["In", 0.5, 0.75, 0.1759], ["In", 0.75, 0.5, 0.1759], ["P", 0.125, 0.125, 0.1319], ["P", 0.375, 0.375, 0.1319], ["P", 0.125, 0.625, 0.1319], ["P", 0.375, 0.875, 0.1319], ["P", 0.625, 0.125, 0.1319], ["P", 0.875, 0.375, 0.1319], ["P", 0.625, 0.625, 0.1319], ["P", 0.875, 0.875, 0.1319], ["In", 0.9946, 0.9989, 0.0876], ["In", 0.2506, 0.2494, 0.0892], ["In", 0.9994, 0.5053, 0.0861], ["In", 0.2535, 0.7413, 0.0875], ["In", 0.5042, 0.9986, 0.0893], ["In", 0.7568, 0.2435, 0.0884], ["In", 0.5, 0.5019, 0.0888], ["In", 0.7529, 0.7513, 0.0857], ["P", 0.1324, 0.3781, 0.0445], ["P", 0.3728, 0.1201, 0.0475], ["P", 0.1091, 0.8534, 0.0455], ["P", 0.3792, 0.6197, 0.0407], ["P", 0.6292, 0.3746, 0.0483], ["P", 0.876, 0.1221, 0.0429], ["P", 0.6456, 0.8984, 0.0445], ["P", 0.8756, 0.6227, 0.035], ["In", 0.0107, 0.249, 0.0017], ["In", 0.2314, 0.9932, 0.0115], ["In", 0.0081, 0.7431, 0.9894], ["In", 0.2839, 0.4523, 0.9993], ["In", 0.5088, 0.2411, 0.0084], ["In", 0.7419, 0.0408, 0.9878], ["In", 0.5017, 0.778, 0.0124], ["In", 0.765, 0.4628, 0.9993], ["O", 0.2828, 0.1265, 0.6956], ["O", 0.9588, 0.8378, 0.8671], ["O", 0.2498, 0.2416, 0.5123], ["O", 0.9426, 0.9026, 0.6841], ["La", 0.8659, 0.2773, 0.9149], ["Si", 0.0231, 0.1945, 0.8372], ["O", 0.6813, 0.9281, 0.7821], ["O", 0.868, 0.3621, 0.4666], ["O", 0.7554, 0.2614, 0.7267], ["O", 0.8593, 0.6916, 0.6416], ["O", 0.6968, 0.4776, 0.94], ["O", 0.4254, 0.3639, 0.9738], ["La", 0.3109, 0.7004, 0.8409], ["O", 0.2108, 0.9245, 0.9501], ["O", 0.4628, 0.8379, 0.8371], ["O", 0.6104, 0.7571, 0.5309], ["O", 0.8363, 0.4371, 0.5412], ["O", 0.3629, 0.6446, 0.7108], ["Si", 0.9089, 0.7183, 0.5978], ["O", 0.7223, 0.0945, 0.4761], ["O", 0.3721, 0.8718, 0.6497], ["La", 0.82, 0.9787, 0.8882], ["O", 0.026, 0.331, 0.527], ["O", 0.9047, 0.4878, 0.9067], ["Si", 0.6825, 0.6052, 0.7369], ["O", 0.3944, 0.0226, 0.5023], ["La", 0.7404, 0.0636, 0.5908], ["O", 0.2366, 0.7971, 0.7889], ["O", 0.6173, 0.5861, 0.4611], ["O", 0.5019, 0.8899, 0.7374], ["La", 0.1545, 0.1173, 0.9224], ["Si", 0.1364, 0.1259, 0.614], ["O", 0.1742, 0.8329, 0.8695], ["O", 0.3311, 0.4667, 0.7483], ["Si", 0.6397, 0.874, 0.7401], ["O", 0.175, 0.035, 0.5807], ["Si", 0.6179, 0.2735, 0.6143], ["Si", 0.9592, 0.0337, 0.6702], ["O", 0.5417, 0.5703, 0.5734], ["O", 0.5981, 0.9302, 0.6114], ["O", 0.2479, 0.1978, 0.6268], ["O", 0.0487, 0.7319, 0.9323], ["Si", 0.8204, 0.0311, 0.5015], ["O", 0.9294, 0.9689, 0.4807], ["La", 0.9364, 0.3711, 0.5991], ["O", 0.1773, 0.9092, 0.5073], ["Si", 0.6819, 0.2458, 0.8397], ["La", 0.5789, 0.4965, 0.8272], ["O", 0.7673, 0.5688, 0.7007], ["O", 0.4411, 0.6208, 0.7887], ["O", 0.3861, 0.1539, 0.8418], ["La", 0.8963, 0.4925, 0.8193], ["La", 0.0419, 0.7548, 0.5102], ["O", 0.4126, 0.8416, 0.9118], ["Si", 0.4629, 0.4753, 0.5953], ["O", 0.0887, 0.631, 0.8642], ["O", 0.0075, 0.3255, 0.8517], ["O", 0.5853, 0.7027, 0.9635], ["O", 0.1477, 0.3207, 0.6828], ["Si", 0.7398, 0.7925, 0.5295], ["La", 0.1903, 0.8609, 0.6211], ["O", 0.9727, 0.5989, 0.5842], ["O", 0.5723, 0.3115, 0.8603], ["O", 0.7291, 0.5619, 0.8666], ["La", 0.5178, 0.0036, 0.6684], ["La", 0.2149, 0.4331, 0.5265], ["O", 0.7285, 0.1677, 0.8771], ["O", 0.578, 0.2038, 0.5746], ["O", 0.0893, 0.0437, 0.6505], ["O", 0.2601, 0.2777, 0.892], ["O", 0.3982, 0.4, 0.5611], ["O", 0.1257, 0.6663, 0.4572], ["Si", 0.0148, 0.8172, 0.7125], ["O", 0.8091, 0.7346, 0.4927], ["O", 0.566, 0.9935, 0.8779], ["O", 0.1411, 0.8159, 0.6928], ["O", 0.3018, 0.0204, 0.7657], ["O", 0.6076, 0.148, 0.9686], ["O", 0.8692, 0.0581, 0.636], ["La", 0.6647, 0.5237, 0.523], ["O", 0.7892, 0.6774, 0.9312], ["Si", 0.1138, 0.5926, 0.5899], ["Si", 0.2808, 0.2395, 0.8463], ["O", 0.1381, 0.458, 0.5942], ["O", 0.2936, 0.2479, 0.7588], ["Si", 0.3154, 0.9061, 0.5113], ["La", 0.4524, 0.2372, 0.5215], ["O", 0.4441, 0.5676, 0.8741], ["La", 0.3121, 0.8319, 0.7269], ["La", 0.2475, 0.5083, 0.6702], ["La", 0.9534, 0.3294, 0.7147], ["O", 0.5521, 0.3935, 0.6202], ["O", 0.9966, 0.525, 0.4941], ["O", 0.3663, 0.3343, 0.6766], ["O", 0.3956, 0.8996, 0.9873], ["La", 0.5022, 0.0197, 0.802], ["O", 0.6245, 0.7854, 0.8926], ["O", 0.0012, 0.8133, 0.5865], ["O", 0.7544, 0.2883, 0.6114], ["O", 0.7564, 0.9302, 0.5289], ["O", 0.9769, 0.4319, 0.7657], ["O", 0.7248, 0.5602, 0.7792], ["O", 0.8701, 0.1133, 0.5359], ["La", 0.5774, 0.3083, 0.7139], ["O", 0.6533, 0.1585, 0.8037], ["O", 0.4917, 0.355, 0.7786], ["O", 0.3624, 0.3897, 0.4712], ["O", 0.9879, 0.1146, 0.8759], ["O", 0.3605, 0.8357, 0.4701], ["O", 0.9619, 0.1393, 0.799], ["O", 0.8566, 0.0825, 0.9421], ["O", 0.1665, 0.6373, 0.5481], ["La", 0.5097, 0.1705, 0.9058], ["La", 0.4746, 0.5349, 0.9357], ["O", 0.5904, 0.1913, 0.6525], ["La", 0.4955, 0.7758, 0.5904], ["O", 0.9601, 0.6881, 0.7099], ["O", 0.7676, 0.3462, 0.8282], ["O", 0.9503, 0.1196, 0.7073], ["La", 0.8016, 0.0876, 0.7556], ["O", 0.3808, 0.5455, 0.6241], ["O", 0.0575, 0.2933, 0.9396], ["O", 0.6675, 0.7406, 0.734], ["Si", 0.0624, 0.7581, 0.8841], ["Si", 0.356, 0.3574, 0.7774], ["O", 0.5568, 0.5394, 0.7277], ["O", 0.2657, 0.5219, 0.9436], ["O", 0.8594, 0.3286, 0.982], ["O", 0.6877, 0.9595, 0.7062], ["O", 0.7337, 0.8852, 0.9501], ["O", 0.7978, 0.7372, 0.5696], ["O", 0.1573, 0.6586, 0.6287], ["O", 0.9462, 0.4906, 0.6655], ["O", 0.3487, 0.8485, 0.5537], ["Si", 0.4259, 0.5724, 0.7446], ["Si", 0.5171, 0.8655, 0.8798], ["O", 0.6007, 0.3482, 0.4901], ["O", 0.3646, 0.058, 0.9292], ["O", 0.2968, 0.3616, 0.8217], ["La", 0.0798, 0.1207, 0.5242], ["La", 0.1143, 0.9325, 0.8091], ["Si", 0.6828, 0.7644, 0.9366], ["Si", 0.2613, 0.2487, 0.6719], ["Si", 0.9286, 0.409, 0.5063], ["La", 0.1232, 0.4499, 0.903], ["O", 0.114, 0.1363, 0.4563], ["O", 0.1636, 0.1684, 0.8331], ["O", 0.4751, 0.1335, 0.7347], ["O", 0.0113, 0.8663, 0.7574], ["Si", 0.3375, 0.1298, 0.7399], ["O", 0.0409, 0.2071, 0.5962], ["Si", 0.887, 0.6084, 0.6795], ["Si", 0.3466, 0.9271, 0.9428], ["Si", 0.7829, 0.5507, 0.9101], ["O", 0.1328, 0.1236, 0.9889]]}, "definitions": "The barrier for holes is the channel's valence edge less the insulator's, and that for electrons is the insulator's conduction edge less the channel's. By our own rule, the glass's valence edge passes over one filled level for every 20 anions, which in oxides usually puts it 0.2 to 0.7 eV under the highest, and with nitrogen can put it further. Its conduction edge passes over up to as many empty levels that are spread over fewer than ten atoms.", "run_times": ["r²SCAN and HSE06 on the channel's crystal in our DFT code (8 atoms): 28 s on 16 vCPUs (AMD EPYC).", "melt, quench and vibrations of the glass with PET-MAD, 6 runs (99 atoms): 2,179 to 2,580 s each on 4 vCPUs (AMD EPYC).", "r²SCAN relaxation of the glass in our DFT code, 6 runs (99 atoms): 121 to 336 s each on 16 vCPUs (AMD EPYC, Intel Xeon).", "levels of the glass in our DFT code, once with HSE06 and twice with dielectric-dependent PBE0, 6 runs (99 atoms): 197 to 767 s each on 16 vCPUs (AMD EPYC, Intel Xeon).", "melt and quench of the insulator on the channel with PET-MAD, 10 runs (243 atoms): 645 to 1,238 s each on 16 vCPUs (AMD EPYC, Intel Xeon).", "r²SCAN relaxation of the stack in our DFT code, 10 runs (243 atoms): 267 to 390 s each on 16 vCPUs (AMD EPYC, Intel Xeon)."]}